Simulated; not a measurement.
{"formula": "Cs2AgSbCl6", "space_group": "Fm-3m", "property": "quasiparticle band gap", "method": {"name": "G₀W₀ from r²SCAN with the DFT code's correction for the incomplete basis, without phonons or spin–orbit coupling, but for the values that name the coupling", "program": "The DFT code, with the basis correction from", "known_error": "In our tests on 29 compounds of Ag, G₀W₀ from r²SCAN with the basis correction and the self-energy's diagonal alone missed 16 measured band gaps by 0.2 eV on average (by 7% in the median) and by 0.4 at worst, and was too wide in 4 and too narrow in 12. It lay from 0.27 eV below to 0.70 eV above the 13 measured optical gaps, which excitons can lower, and differed from them by 9% in the median. Spin–orbit coupling was included in those tests."}, "notes": ["For the gap with spin–orbit coupling, each band edge is moved as the coupling moves it in r²SCAN.", "Excitons absorb light below this gap: in our calculations on halides by 0.1 eV in a network with a narrow gap, as in PbI₂, and by 0.5 to 2.3 eV where the gap is wide or the complexes are separate, as in NaCl, LiF and Cs₂TiBr₆.", "Coordinates of k are in the reciprocal axes of the conventional cell."], "values": {"band_gap_eV": 2.94, "gap_type": "indirect", "valence_top_at": "X", "conduction_bottom_at": "L", "least_direct_gap_eV": 3.98, "least_direct_gap_at": "near k = (0.78, 0.44, 0.22)", "numerical_error_eV": 0.25, "quasiparticle_weight_at_valence_top": 0.77, "quasiparticle_weight_at_conduction_bottom": 0.79, "gap_between_the_same_states_in_r²SCAN_eV": 1.58, "gap_between_the_same_states_with_bare_exchange_eV": null, "band_gap_with_spin_orbit_eV": 2.9, "least_direct_gap_with_spin_orbit_eV": 3.91}, "structure": {"cell": {"a": 10.616}, "sites": [["Cs", "8c", 0.25, 0.25, 0.25], ["Ag", "4a", 0, 0, 0], ["Sb", "4b", 0.5, 0.5, 0.5], ["Cl", "24e", 0.2512, 0, 0]], "relaxed_in": "r²SCAN+rVV10", "starting_structure": "a measured one from the Crystallography Open Database"}, "ground_state": {"method": "r²SCAN+rVV10", "program": "dft", "energy_above_hull_meV_per_atom": 0, "band_gap_eV": 1.56, "band_gap_with_spin_orbit_eV": 1.52, "magnetic_order": "none"}, "notes_on_the_results": {"notes": ["G₀W₀ starts from r²SCAN without rVV10, whose gap on this structure is 1.58 eV.", "On 16 k-points, with the screening and the empty bands cut off at 100 eV, G₀W₀'s gap is an unconverged 2.50 eV between the final edge states. Extrapolating the mesh, from 8 and 16 points, changes that by 0.00 eV. The DFT code's own correction for the incomplete basis, taken from two further runs on that finer mesh, one without it and one with it and with the program's own choice of bands and screening cutoff, changes it by +0.44 eV. An edge lies between the mesh's points, where the correction is interpolated. The numerical error is about ±0.25 eV, mostly from the basis. The basis's share of that error isn't measured for this crystal, but is taken as 40% of the correction, and at least 0.25 eV.", "An edge lies at a k-point that only the coarser mesh has, so the gap with bare exchange isn't given.", "The compact d levels of Ag converge very slowly with the basis in GW, so where they form a band edge, the gap rests on the DFT code's correction for that basis, and may be off by a few tenths of an eV.", "As is usual, this G₀W₀ takes only the self-energy's diagonal, and linearises the quasiparticle equation. The weights Z are from the runs without the basis correction.", "The DFT code gives the quasiparticle levels and their correction for the basis, and our own scripts extrapolate them in k-points and interpolate them onto a denser mesh of k-points."]}, "run_times": {"this_property": ["G₀W₀@r²SCAN quasiparticle energies with their ground state, 2 runs (10 atoms, 726 bands, 100 eV screening cutoff): 13 s (2×2×2 k-mesh) and 27 s (16 k-points) on 4 vCPUs.", "r²SCAN+rVV10 single point with band energies, 2 runs (10 atoms, 3×3×3 k-mesh, bands at 1 k-point): 6 to 9 s each on 4 vCPUs (Intel Xeon).", "G₀W₀@r²SCAN quasiparticle energies without the basis correction, with their ground state (10 atoms, 16 k-points, 726 bands, 100 eV screening cutoff): 90 s on 4 vCPUs (Intel Xeon).", "G₀W₀@r²SCAN quasiparticle energies with the basis correction, with their ground state (10 atoms, 16 k-points, 405 bands, 101 eV screening cutoff): 80 s on 4 vCPUs (Intel Xeon).", "r²SCAN single point, 2 runs (10 atoms): 5 s (3×3×3 k-mesh) and 6 s (5×5×5 k-mesh) on 4 vCPUs (AMD EPYC).", "r²SCAN single point with band energies, 3 runs (10 atoms, 3×3×3 k-mesh): from 6 s (bands at 1 k-point) to 8 s (bands at 14 k-points) on 4 vCPUs, summing to 22 s.", "r²SCAN+SOC single point with band energies (10 atoms, 3×3×3 k-mesh, with a search for the band edges over many further k-points): 11 s on 16 vCPUs (Intel Xeon).", "Together these used 20 vCPU-minutes."]}}